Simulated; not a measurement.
{"formula": "Zr2InN", "space_group": "P6_3/mmc", "property": "core-level shift in X-ray photoemission", "of": {"line": "N 1s", "reference": "TiN, in space group 225"}, "method": {"name": "r²SCAN without spin–orbit coupling, with a core electron lifted to the Fermi level on one atom in a supercell of 72 atoms, and the valence electrons relaxed (ΔSCF). Our own script subtracts the reference crystal's result", "program": "VASP 6.6.1", "known_error": "In our tests on 43 lines of metals it missed the measured shifts by 0.3 eV on average, and Pd's and Pt's in intermetallics were about 0.6 too high."}, "notes": ["A positive shift is a higher binding energy than the reference's. The initial-state part is from the level's depth in the ground state, and the screening part is positive where the hole is screened less well than in the reference. Satellites, vibrations and surfaces are left out.", "The level's depth is from the crystal's own cell, and the screening part from two runs of the supercell with the same settings, with the hole and without. There the hole's atom is a species of its own, and the others may have softer PAW files.", "The reference was calculated at its measured structure."], "values": {"binding_energy_from_the_fermi_level_eV": 397.57, "binding_energy_shift_eV": 0.4, "initial_state_part_eV": 0.4, "screening_part_eV": 0.0, "counted_from": "the Fermi level", "reference_counted_from": "the Fermi level"}, "structure": {"cell": {"a": 3.29, "c": 14.915}, "sites": [["Zr", "4f", "1/3", "2/3", 0.5839], ["In", "2c", "1/3", "2/3", 0.25], ["N", "2a", 0, 0, 0]], "relaxed_in": "r²SCAN", "starting_structure": "a calculated one from the Materials Project"}, "ground_state": {"method": "r²SCAN", "program": "our DFT code", "energy_above_hull_meV_per_atom": 0, "magnetic_order": "none"}, "run_times": {"this_property": ["VASP, r²SCAN ground state with its core levels, 2 runs: 46 s (2 atoms, 22×22×22 k-mesh) and 51 s (8 atoms, 900 k-points) on 16 vCPUs (AMD EPYC).", "VASP, r²SCAN ΔSCF core-level binding energy from a ground state and a core-hole run, 2 runs: 6.1 min (54 atoms, 4×4×4 k-mesh) and 8.5 min (72 atoms, 48 k-points) on 16 vCPUs (AMD EPYC).", "Together these used 4.3 vCPU-hours.", "Its runs, timed or not, include those on its reference."]}}